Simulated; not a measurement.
{"formula": "InAl2N3", "space_group": "Cc", "property": "Seebeck coefficient against doping and temperature", "of": {"carriers": "electrons"}, "method": {"name": "Boltzmann equation at a constant relaxation time, on HSE06's bands with spin–orbit coupling, as our own script fitted them to its levels and r²SCAN's", "program": "The DFT code and BoltzTraP2 26.3.1", "known_error": "In our only tests with gaps over 1 eV in r²SCAN, on three oxides and TiCoSb, whose gaps reach 2.2 eV, it fell short of all 14 measured coefficients, typically by a third."}, "notes": ["BoltzTraP2 interpolated the bands from 335 k-points that symmetry leaves distinct, and misses further points near the edges by about 2 meV.", "Each mass is that of one parabolic band with as many electrons and the same conductivity or Seebeck coefficient.", "The values without an axis are for grains of all orientations side by side. In so low a symmetry the axes are the conductivity's principal ones, which are found anew at each doping and temperature.", "While one sign of carrier conducts, the coefficient depends on how the relaxation time changes with energy, and not on its length. The second set of values has scattering in proportion to the density of states, which in doped crystals missed measurements by more, nearly always falling short, and sometimes had the wrong sign.", "The highest power factor is sought among the dopings of 10¹⁷ to 10²¹ per cm³ that give the coefficient the carriers' own sign, and leave the Fermi level within 0.5 eV of the gap.", "Doping only moves the Fermi level in the static crystal's bands, which is crude at 10²¹ per cm³. Phonon drag and polarons are left out, and whether the crystal can be so doped or so heated isn't calculated.", "The remaining notes are on the crystal's structure and ground state.", "The gap in r²SCAN is typically 20 to 30% too narrow, by our tests."], "caution": "Some of these results are doubtful; see the notes after them.", "structure": {"cell": {"a": 5.59, "b": 9.73, "c": 5.554, "beta": 108.9}, "sites": [["In", "4a", 0, 0.0875, 0], ["Al", "4a", 0.0003, 0.4175, 0.9971], ["Al", "4a", 0.4979, 0.2444, 0.9965], ["N", "4a", 0.3524, 0.3987, 0.0962], ["N", "4a", 0.3589, 0.2309, 0.6312], ["N", "4a", 0.407, 0.0811, 0.1343]], "relaxed_in": "r²SCAN", "starting_structure": "a calculated one from the Alexandria database"}, "values": {"net_doping_per_cm3": [1e+18, 1e+19, 1e+20, 1e+21], "seebeck_coefficient_microvolt_per_K": {"300 K": [-320, -141, -38, null], "600 K": [-411, -220, -74, null], "900 K": [-465, -271, -107, null]}, "seebeck_coefficient_with_scattering_by_density_of_states_microvolt_per_K": {"300 K": [-271, -103, -20, null], "600 K": [-360, -172, -41, null], "900 K": [-411, -219, -64, null]}, "seebeck_coefficient_by_axis_microvolt_per_K": {"best conducting": {"300 K": [-320, -141, -38, null], "600 K": [-411, -220, -75, null], "900 K": [-465, -271, -107, null]}, "second": {"300 K": [-320, -141, -38, null], "600 K": [-411, -220, -74, null], "900 K": [-465, -271, -107, null]}, "third": {"300 K": [-320, -141, -38, null], "600 K": [-410, -220, -74, null], "900 K": [-465, -271, -107, null]}}, "conductivity_over_relaxation_time_1e18_per_ohm_m_s": {"300 K": [0.11, 1.0, 9.1, null], "600 K": [0.1, 1.0, 8.9, null], "900 K": [0.097, 0.96, 8.7, null]}, "conductivity_over_relaxation_time_by_axis_1e18_per_ohm_m_s": {"best conducting": {"300 K": [0.11, 1.1, 9.4, null], "600 K": [0.1, 1.0, 9.3, null], "900 K": [0.1, 0.99, 9.1, null]}, "second": {"300 K": [0.1, 1.0, 9.0, null], "600 K": [0.1, 0.99, 8.9, null], "900 K": [0.096, 0.95, 8.6, null]}, "third": {"300 K": [0.1, 1.0, 8.8, null], "600 K": [0.099, 0.97, 8.7, null], "900 K": [0.094, 0.93, 8.5, null]}}, "fermi_level_above_the_conduction_band_bottom_eV": {"300 K": [-0.03, 0.05, 0.28, null], "600 K": [-0.12, 0.02, 0.27, null], "900 K": [-0.23, -0.03, 0.25, null]}, "conductivity_mass_in_electron_masses": {"300 K": [0.27, 0.27, 0.31, null], "600 K": [0.28, 0.28, 0.31, null], "900 K": [0.29, 0.29, 0.32, null]}, "seebeck_mass_in_electron_masses": {"300 K": [0.26, 0.26, 0.27, null], "600 K": [0.26, 0.26, 0.28, null], "900 K": [0.27, 0.27, 0.28, null]}, "highest_power_factor_over_relaxation_time_1e10_W_per_m_K2_s": {"300 K": 2.1, "600 K": 5.7, "900 K": 10}, "doping_at_that_power_factor_per_cm3": {"300 K": 1e+19, "600 K": 3e+19, "900 K": 6e+19}, "seebeck_coefficient_at_that_power_factor_microvolt_per_K": {"300 K": -131, "600 K": -134, "900 K": -134}, "gap_of_these_bands_eV": 3.21}, "ground_state": {"method": "r²SCAN", "program": "dft", "energy_above_hull_meV_per_atom": 50, "magnetic_order": "none"}, "notes_on_the_results": {"notes": ["The bands are r²SCAN's, corrected by a fit to HSE06's own levels at 63 k-points. Near the edges the fit misses a point that is left out of it by about 2 meV, on average.", "The bands have a gap of 3.21 eV, against a gap of 2.48 eV in r²SCAN with spin–orbit coupling.", "Within 0.3 eV of their bottom, the conduction bands have minima at Γ (one valley).", "A null Seebeck coefficient at one doping is where the Fermi level would lie over 0.5 eV beyond the gap, which wasn't calculated.", "The remaining notes are on the crystal's structure and ground state.", "Another structure of this formula, one from the Materials Project in space group Cmc2_1, lies 42 meV per atom below the crystal."]}, "run_times": {"this_property": ["r²SCAN+SOC single point with band energies, 7 runs (12 atoms, 4×4×4 k-mesh): from 7 s (bands at 2 k-points) to 21 s (bands at 113 k-points) on 16 vCPUs, summing to 94 s.", "Gaussian-process model of a hybrid's correction to the bands, 3 runs: 2 to 3 s each on 4 vCPUs (AMD EPYC), summing to 8 s.", "HSE06+SOC single point with band energies, 2 runs (12 atoms, 36 k-points, light settings): 65 s (bands at 20 k-points) and 96 s (bands at 28 k-points) on 16 vCPUs (AMD EPYC).", "BoltzTraP2, band interpolation and Boltzmann transport (12 atoms, 14 bands, 335 irreducible k-points): 8 s on 4 vCPUs (AMD EPYC).", "BoltzTraP2, band interpolation and search for valleys (12 atoms, 14 bands, 335 irreducible k-points): 4 s on 4 vCPUs (Intel Xeon).", "Together these used 69 vCPU-minutes."]}}